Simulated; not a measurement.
{"formula": "Mg4Pd5Bi", "space_group": "P4/mmm", "property": "electric field gradients and quadrupole couplings", "method": {"name": "r²SCAN", "program": "our DFT code", "known_error": "In our tests on 74 crystals, 83 quadrupole couplings of various elements lay typically 10% from the measured ones, and within 25% four times in five, though small ones can be far off."}, "notes": ["The gradients are for atoms at rest. Vzz is the tensor's principal value of largest size. A coupling is the size of eQVzz/h, for the isotope's tabulated quadrupole moment Q (Stone, IAEA, INDC(NDS)-0833, 2021, and for Bi arXiv:2503.19488). A site's number counts its element's sites in the structure's order. The gradients are calculated with harder PAW data than usual, which can change the gradients at elements other than Bi by about a tenth.", "Spin–orbit coupling is left out, which can move the gradients at and beside Bi. In our tests it moved some heavy elements' by next to nothing, and Bi's in Bi₂Se₃ by over half."], "caution": "Some of these results are doubtful; see the notes after them.", "structure": {"cell": {"a": 3.229, "c": 16.12}, "sites": [["Mg", "2g", 0, 0, 0.0943], ["Mg", "2g", 0, 0, 0.2846], ["Pd", "1c", 0.5, 0.5, 0], ["Pd", "2h", 0.5, 0.5, 0.1882], ["Pd", "2h", 0.5, 0.5, 0.3754], ["Bi", "1b", 0, 0, 0.5]], "relaxed_in": "r²SCAN", "starting_structure": "a calculated one from the Alexandria database"}, "values": {"sites": {"Mg1": {"Vzz_1e21_V_per_m2": 0.29, "asymmetry": 0.0, "isotope": "25Mg", "quadrupole_coupling_size_MHz": 1.4, "highest_NQR_line_MHz": 0.421}, "Mg2": {"Vzz_1e21_V_per_m2": 0.74, "asymmetry": 0.0, "isotope": "25Mg", "quadrupole_coupling_size_MHz": 3.55, "highest_NQR_line_MHz": 1.07}, "Pd1": {"Vzz_1e21_V_per_m2": -2.83, "asymmetry": 0.0, "isotope": "105Pd", "quadrupole_coupling_size_MHz": 45.2, "highest_NQR_line_MHz": 13.6}, "Pd2": {"Vzz_1e21_V_per_m2": -3.11, "asymmetry": 0.0, "isotope": "105Pd", "quadrupole_coupling_size_MHz": 49.7, "highest_NQR_line_MHz": 14.9}, "Pd3": {"Vzz_1e21_V_per_m2": -1.68, "asymmetry": 0.0, "isotope": "105Pd", "quadrupole_coupling_size_MHz": 26.8, "highest_NQR_line_MHz": 8.05}, "Bi": {"Vzz_1e21_V_per_m2": -8.38, "asymmetry": 0.0, "Vzz_axis": "along c", "isotope": "209Bi", "quadrupole_coupling_size_MHz": 85.5, "highest_NQR_line_MHz": 14.2}}}, "ground_state": {"method": "r²SCAN", "program": "our DFT code", "energy_above_hull_meV_per_atom": 35, "magnetic_order": "none"}, "notes_on_the_results": {"notes": ["By Löwdin's projections, Bi's p orbital along the axis of Vzz holds 1.22 electrons, and the two across it 1.02 each on average. These counts move charge from anions to cations, so they compare only between sites with like neighbours, and to about 0.03 electron. In our tests an imbalance of under 0.2 electron followed the gradient poorly.", "The gradient at Pd1, Pd2 and Pd3 is what is left of large parts that cancel. In our repeats of gradients over 0.3 × 10²¹ V/m² that passed our other checks, our DFT code's and VASP's sizes differed by over a quarter at 3 of 36 sites of Pd and 12 of 55 of Pt.", "At Mg1, Mg2, Pd1, Pd2 and Pd3, a coarser mesh of k-points may change the gradient by up to a quarter, or by 0.04 × 10²¹ V/m² where it is small."]}, "run_times": {"this_property": ["Our DFT code, r²SCAN single point with electric field gradients, 2 runs (10 atoms, 800 eV cutoff): 23 s (1,176 k-points) and 37 s (2,352 k-points) on 16 vCPUs (AMD EPYC).", "Our DFT code, r²SCAN single point (10 atoms, 512 k-points): 23 s on 4 vCPUs (AMD EPYC).", "Together these used 18 vCPU-minutes."]}}